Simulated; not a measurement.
{"formula": "LaAcCrN4", "space_group": "P2_1/m", "property": "relaxed structure and formation energy", "method": {"name": "r²SCAN", "program": "dft", "known_error": "On compounds other than oxides and halides in our tests, it missed measured formation enthalpies by 0.06 eV per atom and volumes by 1.6% on average."}, "notes": ["A learned potential took the relaxation's first steps, and DFT finished it. No distortion of lower symmetry was looked for, except any that an order of spins or orbitals brings, so the crystal may be unstable against one.", "The values with spin–orbit coupling rest on a further run, with no atom moved. All the others leave it out.", "The hull is built from a list of measured and predicted phases of these elements, in the same method. Most of those were relaxed by a learned potential and then loosely by DFT, which in a few left the potential's cell as it was.", "In our tests the cohesive energies of 22 transition metals missed by 0.4 eV per atom on average, and a compound carries its elements' errors in proportion.", "A label such as N1 counts that element's sites, in the structure's order.", "Our list of phases has no other structure of this formula, so none was compared.", "Actinium has no stable isotope, so this crystal is radioactive.", "The gap in r²SCAN is typically 20 to 30% too narrow, by our tests."], "values": {"formation_energy_eV_per_atom": -1.288, "energy_above_hull_meV_per_atom": 51, "cohesive_energy_eV_per_atom": 5.59, "band_gap_eV": 2.05, "gap_is_direct": false, "least_direct_gap_eV": 2.17, "density_g_per_cm3": 7.02, "volume_Å3_per_atom": 16.02, "magnetic_order": "none", "formation_energy_with_spin_orbit_eV_per_atom": -1.286, "band_gap_with_spin_orbit_eV": 2.05, "least_direct_gap_with_spin_orbit_eV": 2.16, "dimensions_of_bonding": 3, "is_polar": false, "nearest_neighbours_Å": {"Cr–N": 1.71, "La–N": 2.48, "Ac–N": 2.66}, "neighbours": {"La": "9 N (4 at 2.48 to 2.57 and 5 at 2.91 to 3.22 Å), 4 Cr (1 at 3.07, 1 at 3.15 and 2 at 3.31 Å), 2 Ac at 3.58 and 3.88 Å and 2 La at 3.61 Å", "Cr": "4 N (2 at 1.71, 1 at 1.72 and 1 at 1.74 Å), 4 La (1 at 3.07, 1 at 3.15 and 2 at 3.31 Å) and 3 Ac (1 at 3.28 and 2 at 3.37 Å) [CrN₄ tetrahedron]", "Ac": "8 N at 2.66 to 2.95 Å, 3 Cr (1 at 3.28 and 2 at 3.37 Å), 2 La at 3.58 and 3.88 Å and 2 Ac at 4.01 Å", "N1": "1 Cr at 1.74 Å, 1 La at 2.48 Å and 3 Ac (1 at 2.72 and 2 at 2.95 Å)", "N2": "1 Cr at 1.72 Å, 4 La (1 at 2.57, 2 at 2.97 and 1 at 3.22 Å) and 1 Ac at 2.87 Å", "N3": "1 Cr at 1.71 Å, 2 La at 2.52 and 2.91 Å and 2 Ac at 2.66 and 2.76 Å"}, "lowest_mixture_of_other_formulas": [{"formula": "Ac2CrN4", "space_group": "Pnma", "share_of_atoms": 0.5, "formation_energy_eV_per_atom": -1.321, "structure_is_from": "Alexandria"}, {"formula": "La2CrN4", "space_group": "Pnma", "share_of_atoms": 0.5, "formation_energy_eV_per_atom": -1.357, "structure_is_from": "Alexandria"}], "energy_above_that_mixture_meV_per_atom": 51}, "structure": {"cell": {"a": 5.711, "b": 5.632, "c": 7.398, "beta": 109.56}, "sites": [["La", "2e", 0.2067, 0.25, 0.0267], ["Cr", "2e", 0.7762, 0.25, 0.2049], ["Ac", "2e", 0.2957, 0.25, 0.5698], ["N", "2e", 0.5657, 0.25, 0.3294], ["N", "2e", 0.6211, 0.25, 0.9616], ["N", "4f", 0.0315, 0.5081, 0.7344]], "relaxed_in": "r²SCAN", "before_relaxation": {"source": "a calculated one from the Alexandria database", "space_group": "P2_1/m", "cell": {"a": 5.772, "b": 5.652, "c": 7.38, "beta": 109.28}, "sites": [["La", "2e", 0.2091, 0.25, 0.0283], ["Cr", "2e", 0.7726, 0.25, 0.2032], ["Ac", "2e", 0.2898, 0.25, 0.5672], ["N", "2e", 0.5643, 0.25, 0.3317], ["N", "2e", 0.6139, 0.25, 0.9585], ["N", "4f", 0.0339, 0.5067, 0.7367]]}}, "notes_on_the_results": {"notes": ["Through its 9 N, La shares faces with 2 La, 1 Cr and 2 Ac, edges with 2 La, 3 Cr and 2 Ac, and corners with 4 La and 5 Ac. Through its 4 N, Cr shares a face with 1 La, edges with 3 La and 3 Ac, and corners with 2 Ac. Through its 8 N, Ac shares faces with 2 La, edges with 2 La, 3 Cr and 4 Ac, and corners with 5 La, 2 Cr and 2 Ac.", "The formation energy is relative to double hcp La, antiferromagnetic bcc Cr, fcc Ac and N₂ molecules.", "No moments survive from a start with parallel spins.", "The band gap is indirect, from a point near k = (0.44, 0, 0.2) to a point near k = (0.17, 0, −0.07). The least direct gap lies at a point near k = (0.31, 0.04, 0.03). Here k is in the reciprocal axes of the conventional cell."]}, "run_times": {"relaxation_and_ground_state": ["The learned potential PET-OMat, first guess at the structure, which DFT may not use (14 atoms): 10 s on 4 vCPUs (AMD EPYC).", "r²SCAN single point, 3 runs (14 atoms): from 18 s (24 k-points) to 74 s (48 k-points, spin-polarised) on 4 vCPUs (Intel Xeon), summing to 2.6 min.", "r²SCAN relaxation (14 atoms, 48 k-points, 10 steps): 72 s on 16 vCPUs (Intel Xeon).", "r²SCAN single point with band energies (14 atoms, 48 k-points, bands at 104 k-points): 18 s on 16 vCPUs (Intel Xeon).", "r²SCAN single point with band energies (14 atoms, 48 k-points, bands at 48 k-points): 44 s on 4 vCPUs (Intel Xeon).", "r²SCAN+SOC single point with band energies (14 atoms, 24 k-points, bands at 17 k-points): 58 s on 16 vCPUs (Intel Xeon).", "Together these used 53 vCPU-minutes."]}}